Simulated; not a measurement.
{"formula": "Y3InS6", "space_group": "Pnnm", "property": "electric field gradients and quadrupole couplings", "method": {"name": "r²SCAN", "program": "dft", "known_error": "In our tests on 74 crystals, 83 quadrupole couplings of various elements lay typically 10% from the measured ones, and within 25% four times in five, though small ones can be far off."}, "notes": ["The gradients are for atoms at rest. Vzz is the tensor's principal value of largest size. A coupling is the size of eQVzz/h, for the isotope's tabulated quadrupole moment Q (Stone, IAEA, INDC(NDS)-0833, 2021). A site's number counts its element's sites in the structure's order.", "Spin–orbit coupling is left out, which can move the gradients at and beside In. In our tests it moved some heavy elements' by next to nothing, and Bi's in Bi₂Se₃ by over half.", "The remaining notes are on the crystal's structure and ground state.", "The gap in r²SCAN is typically 20 to 30% too narrow, by our tests."], "structure": {"cell": {"a": 13.511, "b": 16.473, "c": 3.847}, "sites": [["Y", "4g", 0.2486, 0.1073, 0], ["Y", "4g", 0.3105, 0.8543, 0], ["Y", "4g", 0.4611, 0.2757, 0], ["In", "2a", 0, 0, 0], ["In", "2c", 0, 0.5, 0], ["S", "4g", 0.1116, 0.8824, 0], ["S", "4g", 0.1126, 0.2539, 0], ["S", "4g", 0.1821, 0.7129, 0], ["S", "4g", 0.1919, 0.4796, 0], ["S", "4g", 0.404, 0.5862, 0], ["S", "4g", 0.4805, 0.1047, 0]], "relaxed_in": "r²SCAN", "starting_structure": "a calculated one from the Materials Project"}, "values": {"sites": {"Y1": {"Vzz_1e21_V_per_m2": -4.41, "asymmetry": 0.59}, "Y2": {"Vzz_1e21_V_per_m2": -4.11, "asymmetry": 0.28}, "Y3": {"Vzz_1e21_V_per_m2": 3.52, "asymmetry": 0.72}, "In1": {"Vzz_1e21_V_per_m2": -17.6, "asymmetry": 0.01, "Vzz_axis": "towards a neighbouring S", "isotope": "115In", "quadrupole_coupling_size_MHz": 329, "highest_NQR_line_MHz": 54.8}, "In2": {"Vzz_1e21_V_per_m2": -1.35, "asymmetry": 0.51, "Vzz_axis": "along c", "isotope": "115In", "quadrupole_coupling_size_MHz": 25.2, "highest_NQR_line_MHz": 4.1}, "S1": {"Vzz_1e21_V_per_m2": 6.35, "asymmetry": 0.12, "isotope": "33S", "quadrupole_coupling_size_MHz": 10.7, "highest_NQR_line_MHz": 5.34}, "S2": {"Vzz_1e21_V_per_m2": -2.51, "asymmetry": 0.28, "isotope": "33S", "quadrupole_coupling_size_MHz": 4.22, "highest_NQR_line_MHz": 2.14}, "S3": {"Vzz_1e21_V_per_m2": -2.25, "asymmetry": 0.46, "isotope": "33S", "quadrupole_coupling_size_MHz": 3.77, "highest_NQR_line_MHz": 1.95}, "S4": {"Vzz_1e21_V_per_m2": 0.75, "asymmetry": 0.42, "isotope": "33S", "quadrupole_coupling_size_MHz": 1.26, "highest_NQR_line_MHz": 0.648}, "S5": {"Vzz_1e21_V_per_m2": -4.61, "asymmetry": 0.42, "isotope": "33S", "quadrupole_coupling_size_MHz": 7.74, "highest_NQR_line_MHz": 3.98}, "S6": {"Vzz_1e21_V_per_m2": -2.46, "asymmetry": 0.48, "isotope": "33S", "quadrupole_coupling_size_MHz": 4.12, "highest_NQR_line_MHz": 2.14}}}, "ground_state": {"method": "r²SCAN", "program": "dft", "energy_above_hull_meV_per_atom": 12, "magnetic_order": "none"}, "notes_on_the_results": {"notes": ["By Löwdin's projections, In1's p orbital along the axis of Vzz holds 0.58 electrons, and the two across it 0.50 each on average; In2's p orbital along the axis of Vzz holds 0.54 electrons, and the two across it 0.54 each on average. These counts move charge from anions to cations, so they compare only between sites with like neighbours, and to about 0.03 electron. In our tests an imbalance of under 0.2 electron followed the gradient poorly.", "The remaining notes are on the crystal's structure and ground state.", "The crystal's relaxation began in space group P2_12_12 with 40 atoms in the primitive cell, and ended within 0.03 Å of the higher symmetry of space group Pnnm."]}, "run_times": {"this_property": ["r²SCAN single point with electric field gradients (40 atoms, 60 k-points): 30 s on 16 vCPUs (AMD EPYC).", "r²SCAN single point (40 atoms, 60 k-points): 69 s on 16 vCPUs (AMD EPYC).", "Together these used 26 vCPU-minutes."]}}